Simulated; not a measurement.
{"formula": "NaTi2(PO4)3", "space_group": "R-3c", "property": "Seebeck coefficient against doping and temperature", "of": {"carriers": "holes"}, "method": {"name": "Boltzmann equation at a constant relaxation time, on HSE06's bands with spin–orbit coupling, as our own script fitted them to its levels and r²SCAN's", "program": "The DFT code and BoltzTraP2 26.3.1", "known_error": "In our only tests with gaps over 1 eV in r²SCAN, on three oxides and TiCoSb, whose gaps reach 2.2 eV, it fell short of all 14 measured coefficients, typically by a third."}, "notes": ["BoltzTraP2 interpolated the bands from 24 k-points that symmetry leaves distinct, and misses further points near the edges by about 4 meV.", "Each mass is that of one parabolic band with as many holes and the same conductivity or Seebeck coefficient.", "The values without an axis are for grains of all orientations side by side.", "While one sign of carrier conducts, the coefficient depends on how the relaxation time changes with energy, and not on its length. The second set of values has scattering in proportion to the density of states, which in doped crystals missed measurements by more, nearly always falling short, and sometimes had the wrong sign.", "The highest power factor is sought among the dopings of 10¹⁷ to 10²¹ per cm³ that give the coefficient the carriers' own sign, and leave the Fermi level within 0.5 eV of the gap.", "Doping only moves the Fermi level in the static crystal's bands, which is crude at 10²¹ per cm³. Phonon drag and polarons are left out, and whether the crystal can be so doped or so heated isn't calculated.", "The remaining notes are on the crystal's structure and ground state.", "The gap in r²SCAN is typically 20 to 30% too narrow, by our tests."], "caution": "The crystal's structure or ground state is in some doubt; see the notes after the results.", "values": {"net_doping_per_cm3": [1e+18, 1e+19, 1e+20, 1e+21], "seebeck_coefficient_microvolt_per_K": {"300 K": [592, 394, 204, 56], "600 K": [672, 474, 278, 96], "900 K": [716, 518, 320, 130]}, "seebeck_coefficient_with_scattering_by_density_of_states_microvolt_per_K": {"300 K": [540, 343, 160, 26], "600 K": [624, 426, 231, 52], "900 K": [670, 472, 274, 83]}, "seebeck_coefficient_by_axis_microvolt_per_K": {"a": {"300 K": [593, 395, 205, 56], "600 K": [673, 475, 278, 94], "900 K": [714, 516, 318, 125]}, "c": {"300 K": [584, 386, 194, 50], "600 K": [667, 469, 273, 116], "900 K": [735, 537, 341, 170]}}, "conductivity_over_relaxation_time_1e18_per_ohm_m_s": {"300 K": [0.015, 0.15, 1.5, 13], "600 K": [0.013, 0.13, 1.3, 11], "900 K": [0.01, 0.1, 0.99, 7.9]}, "conductivity_over_relaxation_time_by_axis_1e18_per_ohm_m_s": {"a": {"300 K": [0.02, 0.2, 2.0, 18], "600 K": [0.018, 0.18, 1.8, 14], "900 K": [0.014, 0.14, 1.3, 11]}, "c": {"300 K": [0.0049, 0.049, 0.48, 3.1], "600 K": [0.004, 0.04, 0.39, 3.0], "900 K": [0.0031, 0.031, 0.31, 2.5]}}, "fermi_level_below_the_valence_band_top_eV": {"300 K": [-0.11, -0.05, 0.02, 0.16], "600 K": [-0.28, -0.16, -0.04, 0.13], "900 K": [-0.48, -0.31, -0.12, 0.09]}, "conductivity_mass_in_electron_masses": {"300 K": [1.9, 1.9, 1.9, 2.2], "600 K": [2.1, 2.1, 2.2, 2.7], "900 K": [2.8, 2.8, 2.9, 3.6]}, "seebeck_mass_in_electron_masses": {"300 K": [2.1, 2.1, 2.1, 1.9], "600 K": [2.0, 2.0, 2.0, 1.7], "900 K": [1.9, 1.9, 1.9, 1.7]}, "highest_power_factor_over_relaxation_time_1e10_W_per_m_K2_s": {"300 K": 6.8, "600 K": 13, "900 K": 15}, "doping_at_that_power_factor_per_cm3": {"300 K": 2e+20, "600 K": 4e+20, "900 K": 5e+20}, "seebeck_coefficient_at_that_power_factor_microvolt_per_K": {"300 K": 146, "600 K": 171, "900 K": 185}, "gap_of_these_bands_eV": 4.26}, "structure": {"cell": {"a": 8.541, "c": 21.722}, "sites": [["Na", "6b", 0, 0, 0], ["Ti", "12c", 0, 0, 0.1441], ["P", "18e", 0.2877, 0, 0.25], ["O", "36f", 0.0187, 0.1952, 0.1923], ["O", "36f", 0.0269, 0.1914, 0.913]], "relaxed_in": "r²SCAN", "starting_structure": "a calculated one from the Materials Project"}, "ground_state": {"method": "r²SCAN", "program": "dft", "energy_above_hull_meV_per_atom": 0, "magnetic_order": "none"}, "notes_on_the_results": {"notes": ["The bands are r²SCAN's, corrected by a fit to HSE06's own levels at 21 k-points. Near the edges the fit misses a point that is left out of it by about 5 meV, on average.", "The bands have a gap of 4.26 eV, against a gap of 2.97 eV in r²SCAN with spin–orbit coupling.", "Within 0.3 eV of their top, the valence bands have maxima at Γ (one valley).", "The remaining notes are on the crystal's structure and ground state.", "Learned potentials relaxed some other structures of this formula and put them higher, and DFT didn't calculate them, so one may still be lower."]}, "run_times": {"this_property": ["r²SCAN+SOC single point with band energies, 4 runs (36 atoms, 3×3×3 k-mesh): from 27 s (bands at 4 k-points) to 73 s (bands at 35 k-points) on 16 vCPUs (Intel Xeon), summing to 2.8 min.", "Gaussian-process model of a hybrid's correction to the bands, 3 runs: 1 s each on 4 vCPUs (Intel Xeon), summing to 3 s.", "HSE06+SOC single point with band energies, 2 runs (36 atoms, 2×2×2 k-mesh, light settings): 5.2 min (bands at 9 k-points) and 7.3 min (bands at 8 k-points) on 32 vCPUs.", "BoltzTraP2, band interpolation and Boltzmann transport (36 atoms, 24 bands, 24 irreducible k-points): 4 s on 4 vCPUs (Intel Xeon).", "BoltzTraP2, band interpolation and search for valleys (36 atoms, 24 bands, 24 irreducible k-points): 2 s on 4 vCPUs (Intel Xeon).", "Together these used 7.4 vCPU-hours."]}}